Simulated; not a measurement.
{"material": "amorphous Er₁O₀.₉₁N₀.₃₉ on monolayer MoSe₂", "family": "amorphous insulators on monolayer channels", "design": {"channel": "MoSe2", "host": "Er", "guest": null, "share": 0.3, "nitrogen": 0.3}, "what": "band alignment of amorphous Er₁O₀.₉₁N₀.₃₉ and monolayer MoSe₂, as the mean of 16 stacks", "method": "A stack is periodic, with one perfect trigonal prismatic sheet of 12 formula units between the two faces of a film of the insulator. The film was melted and quenched alone by the learned potential PET-MAD, with every mass set to 25 u, and four hydrogens on each face, which extra anions balance (two H₂O in an oxide). Restraints kept it within 21 Å, the anions apart, and each hydrogen on an anion near its face. That potential, with D3's dispersion, laid the sheet on the film and set the stack's height. Then r²SCAN+rVV10 relaxed its atoms for up to about eight steps at Γ, and r²SCAN at one other k-point lined up the sheet and the film's middle by the potentials at their atoms. The insulator's edges are medians over 6 cells of the glass alone, which PET-MAD quenched and r²SCAN relaxed. They are from PBE0 with 1/ε∞ of exact exchange, in one snapshot of PET-MAD's zero-point and 300 K vibrations. The sheet is cut from the 2H crystal, as r²SCAN+rVV10 relaxes that. Its edges are the free sheet's in HSE06, each moved as spin–orbit coupling moves r²SCAN's. The code is our DFT code, but for the crystal, the spin–orbit shifts and the glass's ε∞, which are VASP's. The optical permittivity is from r²SCAN in VASP.", "check_against_measurements": {"summary": "This method failed its check, against 20 barriers for holes by photoemission on MoS₂ and WS₂ of one or more layers. A change of insulator was 1.31 eV off (root mean square), where 0.5 was allowed and predicting no change gives 1.28. The values were 1.0 eV off, and the worst, one each of TiO₂ and ZnO, 2.5 eV. Three changes of channel on silica were 0.95 eV off, against 0.57. Six conduction edges by internal photoemission were from 0.4 eV too low to 1.4 eV too high. These figures are from before hydrogen was tethered to the anions in the melt. The channel's gap, which the barrier for electrons subtracts, is unchecked, as are the density, the permittivity and the bonds.", "properties": {}}, "known_limit": "Where our DFT code holds a lanthanide's 4f shell in the core, it uses pslibrary's PAW files with an added f projector. That projector was set by agreement with VASP, so a repeat in VASP isn't wholly independent.", "caveats": ["The barriers rest on the dipoles of the film's faces, which the potential and the assumed amount of hydrogen set, and the standard errors leave that out. The potential feels no long-range field, and nothing keeps a film unpolarised. So a stack's barriers are for the film's middle, between faces whose own can differ by 2 eV. An insulator that is grown on a sheet may meet it quite differently, and its screening of the sheet's gap isn't included.", "A stack has a gap if r²SCAN gives it over 0.3 eV at its one k-point. The others are averaged in, and the mean is unsound if they are the majority.", "The learned potential treated Er as Y. DFT has Er with its 4f shell in the core, so the edges leave out any 4f levels.", "By our own rule, a cell is partly crystallised if its cations' strongest Bragg peak is over half a perfect crystal's. Glassy ones have 0.15 to 0.4 of it, and some lie between.", "The hybrid's gaps of these glasses can miss those of real films by about 2 eV either way. Silica's is 9.9 eV against a measured 8.9 (Afanas'ev and Stesmans, 2000).", "The quick quench leaves defects in some films, such as molecules of water, or silicon with under four anions."], "percent_of_stacks_with_a_gap": 25.0, "channel_gap_ev": 1.799, "values": {"electron_barrier_ev": null, "hole_barrier_ev": null, "insulator_gap_ev": 3.453, "density_g_cm3": 8.731, "optical_permittivity": 4.545}, "standard_errors_of_sampling": {"electron_barrier_ev": 0.103, "hole_barrier_ev": 0.091, "insulator_gap_ev": 0.085, "density_g_cm3": 0.033, "optical_permittivity": 0.026}, "standard_deviation_between_stacks_ev": 0.313, "with_the_glass_edges_from": {"r2scan": {"electron_barrier_ev": null, "hole_barrier_ev": null}, "hse06": {"electron_barrier_ev": null, "hole_barrier_ev": null}, "dielectric_dependent_pbe0_at_rest": {"electron_barrier_ev": null, "hole_barrier_ev": null}}, "partly_crystallised_but_counted_with_the_rest": {"stacks": "2 of 16", "cells_of_the_glass": "2 of 6"}, "estimate_for_four_sheets": {"how": "No such stack was calculated. Four free sheets' edges are placed by the potentials at their outermost sheet's atoms, in the monolayer's line-up. They are from a 6×6 k-mesh, which can widen the gap by about 0.1 eV.", "electron_barrier_ev": null, "hole_barrier_ev": null, "channel_gap_ev": 1.539}, "definitions": "The barrier for holes is the channel's valence edge less the insulator's, and that for electrons is the insulator's conduction edge less the channel's. By our own rule, the glass's valence edge passes over one filled level for every 20 anions, which in oxides usually puts it 0.2 to 0.7 eV under the highest, and with nitrogen can put it further. Its conduction edge passes over up to as many empty levels that are spread over fewer than ten atoms.", "notes_on_the_results": {"why_null": "Most of this design's stacks have no gap, so charge can cross their interfaces and pin the line-up. The mean barriers are left null, as are those of each stack with no gap."}, "run_times": ["r²SCAN and HSE06 on the channel in our DFT code, 2 runs (3 to 12 atoms): 10 to 58 s each on 16 vCPUs (AMD EPYC).", "melt, quench and vibrations of the glass with PET-MAD, 6 runs (99 atoms): 1,935 to 2,659 s each on 4 vCPUs (AMD EPYC).", "r²SCAN relaxation of the glass in our DFT code, 6 runs (99 atoms): 198 to 2,080 s each on 16 vCPUs (AMD EPYC, Intel Xeon).", "levels of the glass in our DFT code, once with HSE06 and twice with dielectric-dependent PBE0, 6 runs (99 atoms): 238 to 650 s each on 16 vCPUs (AMD EPYC, Intel Xeon).", "melt and quench of the film with PET-MAD, 16 runs (129 atoms): 1,368 to 2,570 s each on 4 vCPUs (AMD EPYC, Intel Xeon).", "relaxation of the sheet on the film with PET-MAD and D3, 16 runs (165 atoms): 214 to 756 s each on 4 vCPUs (AMD EPYC).", "r²SCAN+rVV10 relaxation of the stack in our DFT code, 16 runs (165 atoms): 118 to 369 s each on 16 vCPUs (AMD EPYC, Intel Xeon)."]}